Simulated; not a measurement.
{"material": "amorphous Pr₀.₇La₀.₃O₀.₉₁N₀.₃₉ on GaN", "family": "amorphous insulators on GaN and silicon carbide", "design": {"channel": "GaN", "host": "Pr", "guest": "La", "share": 0.3, "nitrogen": 0.3}, "what": "one periodic stack of amorphous Pr₀.₇La₀.₃O₀.₉₁N₀.₃₉ and GaN(0001), with two interfaces", "formula": "Ga120La13Pr30H18N139O45", "method": "Quenched from the melt with the learned potential PET-MAD, and partly relaxed in r²SCAN (our DFT code) with the channel's inner planes held. The barriers use this stack's line-up, HSE06 edges for the channel, and dielectric-dependent PBE0 edges for the vibrating glass. The channel is two mirrored halves, whose backs are capped with hydrogen and face each other across a gap.", "check_against_measurements": {"summary": "Barriers for holes were compared with 18 photoemission values from three groups, mostly of simple oxides on GaN. A change of insulator within one group's values was 0.63 eV off, against 1.03 eV for predicting no change, but among the metal oxides alone it was hardly better than predicting no change. Barriers for electrons failed the same check (1.6 eV off, no better than no change), and oxynitrides, the interface's own dipole and the other properties are unchecked.", "properties": {"barrier for holes": {"bar": "missed, with an error in a change of 0.63 eV, where 0.5 was allowed and predicting no change gives 1.03", "least_change_taken_as_resolved": "0.65 eV"}}, "failed": {"barrier for electrons": "an error in a change of 1.63 eV, against a bar of 0.50 and 1.60 for predicting no change"}}, "known_limit": "Against 12 measured cases on GaN and SiC, ten of this method's conduction edges were within about 0.8 eV, as often high as low. MgO's was about 3 eV too low, and that of an oxide of Al and Ti 1.5 eV too high. So a change in the barrier for electrons between insulators was no better than predicting none. Where our DFT code holds a lanthanide's 4f shell in the core, it uses pslibrary's PAW files with an added f projector. That projector was set by agreement with VASP, so a repeat in VASP isn't wholly independent.", "caveats": ["The learned potential treated Pr as La. DFT has Pr with its 4f shell in the core, so the edges leave out any 4f levels.", "By our own rule, a cell is partly crystallised if its cations' strongest Bragg peak is over half a perfect crystal's. Glassy ones have 0.15 to 0.4 of it, and some lie between.", "The hybrid's gaps of these glasses can miss those of real films by about 2 eV either way. Silica's is 9.9 eV against a measured 8.9 (Afanas'ev and Stesmans, 2000), and MgO's barriers on GaN are 2.3 eV for holes and 0.1 for electrons, against a measured 1.2 and 2.8 (Supardan and colleagues, 2019)."], "quench_ps": 13.8, "partly_crystallised": false, "strongest_bragg_peak_of_the_cations": 0.206, "barriers_ev": {"electrons": 0.365, "holes": -0.686}, "r2scan_gap_at_one_k_point_ev": 1.473, "largest_force_left_ev_angstrom": 0.547, "structure_from_learned_potential": {"lattice_angstrom": [[9.567, 5.524, 0.0], [-9.567, 5.524, 0.0], [0.0, 0.0, 50.317]], "sites_fractional": [["Ga", 0.0115, 0.5035, 0.555], ["Ga", 0.1619, 0.8318, 0.5572], ["Ga", 0.9787, 0.9796, 0.5575], ["Ga", 0.1923, 0.3364, 0.5568], ["Ga", 0.3386, 0.6697, 0.5495], ["Ga", 0.3372, 0.1607, 0.5602], ["Ga", 0.4801, 0.4875, 0.5593], ["Ga", 0.6868, 0.8334, 0.5566], ["Ga", 0.5125, 0.0038, 0.5607], ["Ga", 0.673, 0.3523, 0.56], ["Ga", 0.8111, 0.6379, 0.5603], ["Ga", 0.846, 0.1703, 0.5603], ["N", 0.1744, 0.6742, 0.543], ["N", 0.3391, 0.9955, 0.5465], ["N", 0.1623, 0.1513, 0.5474], ["N", 0.3367, 0.5054, 0.5406], ["N", 0.5129, 0.8362, 0.547], ["N", 0.4959, 0.3299, 0.5453], ["N", 0.6554, 0.6531, 0.546], ["N", 0.8334, 0.0066, 0.5427], ["N", 0.6754, 0.1771, 0.5485], ["N", 0.8439, 0.4983, 0.543], ["N", 0.9872, 0.8183, 0.5456], ["N", 0.0156, 0.3344, 0.5461], ["Ga", 0.1657, 0.6676, 0.5044], ["Ga", 0.3347, 0.0001, 0.507], ["Ga", 0.1661, 0.1635, 0.5069], ["Ga", 0.334, 0.4991, 0.5033], ["Ga", 0.5042, 0.8368, 0.5057], ["Ga", 0.4997, 0.3327, 0.5066], ["Ga", 0.665, 0.6638, 0.5065], ["Ga", 0.8341, 0.002, 0.505], ["Ga", 0.6689, 0.1697, 0.5078], ["Ga", 0.8338, 0.5, 0.5053], ["Ga", 0.9975, 0.8306, 0.5065], ["Ga", 0.0017, 0.3325, 0.5066], ["N", 0.0, 0.5, 0.4933], ["N", 0.1667, 0.8333, 0.4933], ["N", 0.0, 0.0, 0.4933], ["N", 0.1667, 0.3333, 0.4933], ["N", 0.3333, 0.6667, 0.4933], ["N", 0.3333, 0.1667, 0.4933], ["N", 0.5, 0.5, 0.4933], ["N", 0.6667, 0.8333, 0.4933], ["N", 0.5, 0.0, 0.4933], ["N", 0.6667, 0.3333, 0.4933], ["N", 0.8333, 0.6667, 0.4933], ["N", 0.8333, 0.1667, 0.4933], ["Ga", 0.0, 0.5, 0.4544], ["Ga", 0.1667, 0.8333, 0.4544], ["Ga", 0.0, 0.0, 0.4544], ["Ga", 0.1667, 0.3333, 0.4544], ["Ga", 0.3333, 0.6667, 0.4544], ["Ga", 0.3333, 0.1667, 0.4544], ["Ga", 0.5, 0.5, 0.4544], ["Ga", 0.6667, 0.8333, 0.4544], ["Ga", 0.5, 0.0, 0.4544], ["Ga", 0.6667, 0.3333, 0.4544], ["Ga", 0.8333, 0.6667, 0.4544], ["Ga", 0.8333, 0.1667, 0.4544], ["N", 0.1667, 0.6667, 0.4417], ["N", 0.3333, 1.0, 0.4417], ["N", 0.1667, 0.1667, 0.4417], ["N", 0.3333, 0.5, 0.4417], ["N", 0.5, 0.8333, 0.4417], ["N", 0.5, 0.3333, 0.4417], ["N", 0.6667, 0.6667, 0.4417], ["N", 0.8333, 1.0, 0.4417], ["N", 0.6667, 0.1667, 0.4417], ["N", 0.8333, 0.5, 0.4417], ["N", 0.0, 0.8333, 0.4417], ["N", 1.0, 0.3333, 0.4417], ["Ga", 0.1667, 0.6667, 0.4028], ["Ga", 0.3333, 1.0, 0.4028], ["Ga", 0.1667, 0.1667, 0.4028], ["Ga", 0.3333, 0.5, 0.4028], ["Ga", 0.5, 0.8333, 0.4028], ["Ga", 0.5, 0.3333, 0.4028], ["Ga", 0.6667, 0.6667, 0.4028], ["Ga", 0.8333, 1.0, 0.4028], ["Ga", 0.6667, 0.1667, 0.4028], ["Ga", 0.8333, 0.5, 0.4028], ["Ga", 0.0, 0.8333, 0.4028], ["Ga", 1.0, 0.3333, 0.4028], ["N", 0.0, 0.5, 0.39], ["N", 0.1667, 0.8333, 0.39], ["N", 0.0, 0.0, 0.39], ["N", 0.1667, 0.3333, 0.39], ["N", 0.3333, 0.6667, 0.39], ["N", 0.3333, 0.1667, 0.39], ["N", 0.5, 0.5, 0.39], ["N", 0.6667, 0.8333, 0.39], ["N", 0.5, 0.0, 0.39], ["N", 0.6667, 0.3333, 0.39], ["N", 0.8333, 0.6667, 0.39], ["N", 0.8333, 0.1667, 0.39], ["Ga", 0.0, 0.5, 0.3512], ["Ga", 0.1667, 0.8333, 0.3512], ["Ga", 0.0, 0.0, 0.3512], ["Ga", 0.1667, 0.3333, 0.3512], ["Ga", 0.3333, 0.6667, 0.3512], ["Ga", 0.3333, 0.1667, 0.3512], ["Ga", 0.5, 0.5, 0.3512], ["Ga", 0.6667, 0.8333, 0.3512], ["Ga", 0.5, 0.0, 0.3512], ["Ga", 0.6667, 0.3333, 0.3512], ["Ga", 0.8333, 0.6667, 0.3512], ["Ga", 0.8333, 0.1667, 0.3512], ["N", 0.1667, 0.6667, 0.3384], ["N", 0.3333, 1.0, 0.3384], ["N", 0.1667, 0.1667, 0.3384], ["N", 0.3333, 0.5, 0.3384], ["N", 0.5, 0.8333, 0.3384], ["N", 0.5, 0.3333, 0.3384], ["N", 0.6667, 0.6667, 0.3384], ["N", 0.8333, 1.0, 0.3384], ["N", 0.6667, 0.1667, 0.3384], ["N", 0.8333, 0.5, 0.3384], ["N", 0.0, 0.8333, 0.3384], ["N", 1.0, 0.3333, 0.3384], ["H", 0.3333, 1.0, 0.3182], ["H", 0.1667, 0.1667, 0.3182], ["H", 0.3333, 0.5, 0.3182], ["H", 0.5, 0.8333, 0.3182], ["H", 0.6667, 0.6667, 0.3182], ["H", 0.6667, 0.1667, 0.3182], ["H", 0.8333, 0.5, 0.3182], ["H", 0.0, 0.8333, 0.3182], ["H", 1.0, 0.3333, 0.3182], ["Ga", 0.9979, 0.4995, 0.9985], ["Ga", 0.1749, 0.8386, 0.999], ["Ga", 0.9912, 0.9891, 0.9978], ["Ga", 0.1696, 0.3434, 0.9981], ["Ga", 0.3358, 0.6684, 0.013], ["Ga", 0.3296, 0.1729, 0.9973], ["Ga", 0.5026, 0.5235, 0.0001], ["Ga", 0.649, 0.8079, 0.0004], ["Ga", 0.5062, 0.9958, 0.999], ["Ga", 0.6602, 0.3331, 0.9985], ["Ga", 0.8328, 0.6607, 0.0022], ["Ga", 0.8354, 0.1629, 0.9971], ["N", 0.1652, 0.6668, 0.0131], ["N", 0.341, 0.0079, 0.011], ["N", 0.1583, 0.1647, 0.0105], ["N", 0.3323, 0.4988, 0.0157], ["N", 0.5025, 0.8361, 0.0157], ["N", 0.4956, 0.3425, 0.0104], ["N", 0.6735, 0.6644, 0.0163], ["N", 0.8223, 0.9887, 0.0102], ["N", 0.6689, 0.1676, 0.0108], ["N", 0.8315, 0.4927, 0.0129], ["N", 0.0041, 0.8316, 0.0121], ["N", 0.9976, 0.3321, 0.0115], ["Ga", 0.1617, 0.6664, 0.0528], ["Ga", 0.335, 0.0019, 0.0506], ["Ga", 0.1654, 0.1661, 0.0503], ["Ga", 0.3331, 0.4954, 0.0539], ["Ga", 0.5045, 0.838, 0.054], ["Ga", 0.4996, 0.3345, 0.0505], ["Ga", 0.6675, 0.6663, 0.0534], ["Ga", 0.8323, 0.9989, 0.0504], ["Ga", 0.6681, 0.1676, 0.0505], ["Ga", 0.8325, 0.4982, 0.0516], ["Ga", 0.0004, 0.8339, 0.0513], ["Ga", 0.9995, 0.3328, 0.0507], ["N", 0.0, 0.5, 0.0643], ["N", 0.1667, 0.8333, 0.0643], ["N", 0.0, 0.0, 0.0643], ["N", 0.1667, 0.3333, 0.0643], ["N", 0.3333, 0.6667, 0.0643], ["N", 0.3333, 0.1667, 0.0643], ["N", 0.5, 0.5, 0.0643], ["N", 0.6667, 0.8333, 0.0643], ["N", 0.5, 0.0, 0.0643], ["N", 0.6667, 0.3333, 0.0643], ["N", 0.8333, 0.6667, 0.0643], ["N", 0.8333, 0.1667, 0.0643], ["Ga", 0.0, 0.5, 0.1032], ["Ga", 0.1667, 0.8333, 0.1032], ["Ga", 0.0, 0.0, 0.1032], ["Ga", 0.1667, 0.3333, 0.1032], ["Ga", 0.3333, 0.6667, 0.1032], ["Ga", 0.3333, 0.1667, 0.1032], ["Ga", 0.5, 0.5, 0.1032], ["Ga", 0.6667, 0.8333, 0.1032], ["Ga", 0.5, 0.0, 0.1032], ["Ga", 0.6667, 0.3333, 0.1032], ["Ga", 0.8333, 0.6667, 0.1032], ["Ga", 0.8333, 0.1667, 0.1032], ["N", 0.1667, 0.6667, 0.116], ["N", 0.3333, 1.0, 0.116], ["N", 0.1667, 0.1667, 0.116], ["N", 0.3333, 0.5, 0.116], ["N", 0.5, 0.8333, 0.116], ["N", 0.5, 0.3333, 0.116], ["N", 0.6667, 0.6667, 0.116], ["N", 0.8333, 1.0, 0.116], ["N", 0.6667, 0.1667, 0.116], ["N", 0.8333, 0.5, 0.116], ["N", 0.0, 0.8333, 0.116], ["N", 1.0, 0.3333, 0.116], ["Ga", 0.1667, 0.6667, 0.1548], ["Ga", 0.3333, 1.0, 0.1548], ["Ga", 0.1667, 0.1667, 0.1548], ["Ga", 0.3333, 0.5, 0.1548], ["Ga", 0.5, 0.8333, 0.1548], ["Ga", 0.5, 0.3333, 0.1548], ["Ga", 0.6667, 0.6667, 0.1548], ["Ga", 0.8333, 1.0, 0.1548], ["Ga", 0.6667, 0.1667, 0.1548], ["Ga", 0.8333, 0.5, 0.1548], ["Ga", 0.0, 0.8333, 0.1548], ["Ga", 1.0, 0.3333, 0.1548], ["N", 0.0, 0.5, 0.1676], ["N", 0.1667, 0.8333, 0.1676], ["N", 0.0, 0.0, 0.1676], ["N", 0.1667, 0.3333, 0.1676], ["N", 0.3333, 0.6667, 0.1676], ["N", 0.3333, 0.1667, 0.1676], ["N", 0.5, 0.5, 0.1676], ["N", 0.6667, 0.8333, 0.1676], ["N", 0.5, 0.0, 0.1676], ["N", 0.6667, 0.3333, 0.1676], ["N", 0.8333, 0.6667, 0.1676], ["N", 0.8333, 0.1667, 0.1676], ["Ga", 0.0, 0.5, 0.2065], ["Ga", 0.1667, 0.8333, 0.2065], ["Ga", 0.0, 0.0, 0.2065], ["Ga", 0.1667, 0.3333, 0.2065], ["Ga", 0.3333, 0.6667, 0.2065], ["Ga", 0.3333, 0.1667, 0.2065], ["Ga", 0.5, 0.5, 0.2065], ["Ga", 0.6667, 0.8333, 0.2065], ["Ga", 0.5, 0.0, 0.2065], ["Ga", 0.6667, 0.3333, 0.2065], ["Ga", 0.8333, 0.6667, 0.2065], ["Ga", 0.8333, 0.1667, 0.2065], ["N", 0.1667, 0.6667, 0.2192], ["N", 0.3333, 1.0, 0.2192], ["N", 0.1667, 0.1667, 0.2192], ["N", 0.3333, 0.5, 0.2192], ["N", 0.5, 0.8333, 0.2192], ["N", 0.5, 0.3333, 0.2192], ["N", 0.6667, 0.6667, 0.2192], ["N", 0.8333, 1.0, 0.2192], ["N", 0.6667, 0.1667, 0.2192], ["N", 0.8333, 0.5, 0.2192], ["N", 0.0, 0.8333, 0.2192], ["N", 1.0, 0.3333, 0.2192], ["H", 0.3333, 1.0, 0.2395], ["H", 0.1667, 0.1667, 0.2395], ["H", 0.3333, 0.5, 0.2395], ["H", 0.5, 0.8333, 0.2395], ["H", 0.6667, 0.6667, 0.2395], ["H", 0.6667, 0.1667, 0.2395], ["H", 0.8333, 0.5, 0.2395], ["H", 0.0, 0.8333, 0.2395], ["H", 1.0, 0.3333, 0.2395], ["Pr", 0.123, 0.192, 0.9421], ["La", 0.3888, 0.8169, 0.8835], ["O", 0.9363, 0.9517, 0.777], ["La", 0.8242, 0.3408, 0.938], ["N", 0.9405, 0.7528, 0.7264], ["O", 0.9718, 0.961, 0.9605], ["O", 0.765, 0.7558, 0.9215], ["La", 0.1306, 0.7685, 0.693], ["N", 0.4943, 0.2937, 0.7979], ["O", 0.0513, 0.3909, 0.775], ["Pr", 0.7618, 0.0563, 0.7041], ["N", 0.0052, 0.6423, 0.8106], ["O", 0.9263, 0.4193, 0.6334], ["N", 0.5461, 0.6767, 0.97], ["N", 0.2557, 0.9386, 0.7762], ["O", 0.8254, 0.8646, 0.5852], ["O", 0.3536, 0.2818, 0.6624], ["Pr", 0.1222, 0.6899, 0.7683], ["N", 0.7424, 0.5919, 0.8454], ["Pr", 0.8958, 0.7929, 0.8168], ["La", 0.7943, 0.7214, 0.6827], ["La", 0.8054, 0.4674, 0.727], ["O", 0.1802, 0.3789, 0.6848], ["N", 0.7964, 0.3435, 0.8508], ["O", 0.3012, 0.6876, 0.7949], ["Pr", 0.4595, 0.1628, 0.6898], ["N", 0.1117, 0.9591, 0.8348], ["Pr", 0.9785, 0.394, 0.6757], ["Pr", 0.6244, 0.3514, 0.8802], ["O", 0.8308, 0.5132, 0.9079], ["La", 0.7154, 0.2159, 0.6222], ["La", 0.706, 0.9155, 0.9415], ["O", 0.1623, 0.757, 0.6475], ["Pr", 0.1123, 0.1297, 0.6751], ["O", 0.5232, 0.9567, 0.9632], ["Pr", 0.2712, 0.6291, 0.9539], ["La", 0.1372, 0.3646, 0.7351], ["N", 0.2206, 0.0195, 0.6975], ["O", 0.6426, 0.3252, 0.9615], ["O", 0.5153, 0.1466, 0.6469], ["O", 0.9308, 0.9098, 0.6545], ["N", 0.2075, 0.3991, 0.9623], ["Pr", 0.4795, 0.379, 0.6192], ["Pr", 0.3325, 0.9615, 0.6204], ["O", 0.7375, 0.2456, 0.7748], ["O", 0.5646, 0.6215, 0.7891], ["Pr", 0.0885, 0.3696, 0.6104], ["O", 0.8824, 0.306, 0.7166], ["N", 0.2463, 0.324, 0.8358], ["Pr", 0.8701, 0.1373, 0.7829], ["Pr", 0.9518, 0.5718, 0.8646], ["O", 0.2054, 0.6592, 0.7243], ["Pr", 0.7281, 0.0985, 0.8588], ["N", 0.1892, 0.6353, 0.8561], ["O", 0.531, 0.0245, 0.7181], ["N", 0.8283, 0.1425, 0.6593], ["Pr", 0.6057, 0.5312, 0.9407], ["Pr", 0.1388, 0.4621, 0.8192], ["Pr", 0.1132, 0.9992, 0.7409], ["O", 0.282, 0.911, 0.9066], ["La", 0.5163, 0.0738, 0.7656], ["O", 0.3719, 0.1613, 0.5965], ["Pr", 0.2999, 0.4581, 0.8833], ["O", 0.2379, 0.2416, 0.7588], ["O", 0.7425, 0.5348, 0.7647], ["O", 0.8141, 0.6355, 0.966], ["O", 0.647, 0.9225, 0.8964], ["Pr", 0.2484, 0.1418, 0.8012], ["Pr", 0.0492, 0.1159, 0.8555], ["Pr", 0.4869, 0.4198, 0.7591], ["O", 0.7917, 0.9159, 0.8434], ["O", 0.1103, 0.2303, 0.8966], ["O", 0.6016, 0.5796, 0.6548], ["Pr", 0.7598, 0.7626, 0.7536], ["N", 0.3202, 0.4073, 0.5896], ["N", 0.6235, 0.931, 0.7701], ["O", 0.5656, 0.3885, 0.714], ["O", 0.5333, 0.9962, 0.5978], ["O", 0.1958, 0.8337, 0.9627], ["O", 0.5065, 0.9571, 0.8408], ["O", 0.3816, 0.5237, 0.7323], ["Pr", 0.8037, 0.9621, 0.6249], ["O", 0.8981, 0.5604, 0.6836], ["N", 0.513, 0.4745, 0.8954], ["O", 0.9317, 0.198, 0.8256], ["La", 0.2376, 0.8367, 0.8266], ["O", 0.0646, 0.5347, 0.5904], ["Pr", 0.4567, 0.7667, 0.7351], ["Pr", 0.4192, 0.0606, 0.9388], ["La", 0.5328, 0.7961, 0.811], ["O", 0.3136, 0.1714, 0.9602], ["O", 0.8522, 0.1559, 0.9593], ["La", 0.6826, 0.7294, 0.8775], ["Pr", 0.433, 0.4873, 0.687], ["O", 0.6257, 0.1899, 0.908], ["O", 0.0007, 0.1133, 0.7169], ["O", 0.015, 0.5273, 0.9616], ["O", 0.4768, 0.6522, 0.8517], ["O", 0.3379, 0.6374, 0.9128], ["N", 0.8845, 0.1695, 0.5977], ["La", 0.7674, 0.416, 0.8054], ["Pr", 0.5027, 0.4753, 0.8284], ["N", 0.6574, 0.7888, 0.7112], ["Pr", 0.9871, 0.7649, 0.9397], ["Pr", 0.9735, 0.64, 0.6184], ["N", 0.7102, 0.481, 0.5911], ["O", 0.1404, 0.8276, 0.5935]]}, "structure_after_r2scan": {"lattice_angstrom": [[9.567, 5.524, 0.0], [-9.567, 5.524, 0.0], [0.0, 0.0, 50.317]], "sites_fractional": [["Ga", 0.0115, 0.5067, 0.5564], ["Ga", 0.163, 0.835, 0.5574], ["Ga", 0.9774, 0.9826, 0.5581], ["Ga", 0.1865, 0.3392, 0.5584], ["Ga", 0.3362, 0.6695, 0.5508], ["Ga", 0.3345, 0.1628, 0.5599], ["Ga", 0.4766, 0.4894, 0.5596], ["Ga", 0.6863, 0.8359, 0.557], ["Ga", 0.5139, 0.0063, 0.5612], ["Ga", 0.6737, 0.356, 0.5601], ["Ga", 0.8108, 0.6398, 0.5611], ["Ga", 0.8488, 0.1773, 0.5607], ["N", 0.1735, 0.6762, 0.5432], ["N", 0.3406, 0.9988, 0.5465], ["N", 0.1607, 0.1556, 0.5476], ["N", 0.3334, 0.5054, 0.5409], ["N", 0.5113, 0.8369, 0.5474], ["N", 0.496, 0.3334, 0.5457], ["N", 0.6554, 0.6551, 0.5464], ["N", 0.8332, 0.0104, 0.5429], ["N", 0.6753, 0.1794, 0.5486], ["N", 0.8442, 0.5015, 0.5433], ["N", 0.9867, 0.8214, 0.5461], ["N", 0.0147, 0.3393, 0.5457], ["Ga", 0.1658, 0.6677, 0.5049], ["Ga", 0.3351, 0.0004, 0.5072], ["Ga", 0.1656, 0.1645, 0.5073], ["Ga", 0.3336, 0.4991, 0.5037], ["Ga", 0.5036, 0.8364, 0.5062], ["Ga", 0.4997, 0.3333, 0.5069], ["Ga", 0.6649, 0.6638, 0.5069], ["Ga", 0.8343, 0.0027, 0.5053], ["Ga", 0.6691, 0.1701, 0.508], ["Ga", 0.8344, 0.5004, 0.5057], ["Ga", 0.9971, 0.8309, 0.5069], ["Ga", 0.002, 0.3335, 0.5068], ["N", 0.0, 0.5, 0.4933], ["N", 0.1667, 0.8333, 0.4933], ["N", 0.0, 0.0, 0.4933], ["N", 0.1667, 0.3333, 0.4933], ["N", 0.3333, 0.6667, 0.4933], ["N", 0.3333, 0.1667, 0.4933], ["N", 0.5, 0.5, 0.4933], ["N", 0.6667, 0.8333, 0.4933], ["N", 0.5, 0.0, 0.4933], ["N", 0.6667, 0.3333, 0.4933], ["N", 0.8333, 0.6667, 0.4933], ["N", 0.8333, 0.1667, 0.4933], ["Ga", 0.0, 0.5, 0.4544], ["Ga", 0.1667, 0.8333, 0.4544], ["Ga", 0.0, 0.0, 0.4544], ["Ga", 0.1667, 0.3333, 0.4544], ["Ga", 0.3333, 0.6667, 0.4544], ["Ga", 0.3333, 0.1667, 0.4544], ["Ga", 0.5, 0.5, 0.4544], ["Ga", 0.6667, 0.8333, 0.4544], ["Ga", 0.5, 0.0, 0.4544], ["Ga", 0.6667, 0.3333, 0.4544], ["Ga", 0.8333, 0.6667, 0.4544], ["Ga", 0.8333, 0.1667, 0.4544], ["N", 0.1667, 0.6667, 0.4417], ["N", 0.3333, 1.0, 0.4417], ["N", 0.1667, 0.1667, 0.4417], ["N", 0.3333, 0.5, 0.4417], ["N", 0.5, 0.8333, 0.4417], ["N", 0.5, 0.3333, 0.4417], ["N", 0.6667, 0.6667, 0.4417], ["N", 0.8333, 1.0, 0.4417], ["N", 0.6667, 0.1667, 0.4417], ["N", 0.8333, 0.5, 0.4417], ["N", 0.0, 0.8333, 0.4417], ["N", 1.0, 0.3333, 0.4417], ["Ga", 0.1667, 0.6667, 0.4028], ["Ga", 0.3333, 1.0, 0.4028], ["Ga", 0.1667, 0.1667, 0.4028], ["Ga", 0.3333, 0.5, 0.4028], ["Ga", 0.5, 0.8333, 0.4028], ["Ga", 0.5, 0.3333, 0.4028], ["Ga", 0.6667, 0.6667, 0.4028], ["Ga", 0.8333, 1.0, 0.4028], ["Ga", 0.6667, 0.1667, 0.4028], ["Ga", 0.8333, 0.5, 0.4028], ["Ga", 0.0, 0.8333, 0.4028], ["Ga", 1.0, 0.3333, 0.4028], ["N", 0.0, 0.5, 0.39], ["N", 0.1667, 0.8333, 0.39], ["N", 0.0, 0.0, 0.39], ["N", 0.1667, 0.3333, 0.39], ["N", 0.3333, 0.6667, 0.39], ["N", 0.3333, 0.1667, 0.39], ["N", 0.5, 0.5, 0.39], ["N", 0.6667, 0.8333, 0.39], ["N", 0.5, 0.0, 0.39], ["N", 0.6667, 0.3333, 0.39], ["N", 0.8333, 0.6667, 0.39], ["N", 0.8333, 0.1667, 0.39], ["Ga", 0.0, 0.5, 0.3512], ["Ga", 0.1667, 0.8333, 0.3512], ["Ga", 0.0, 0.0, 0.3512], ["Ga", 0.1667, 0.3333, 0.3512], ["Ga", 0.3333, 0.6667, 0.3512], ["Ga", 0.3333, 0.1667, 0.3512], ["Ga", 0.5, 0.5, 0.3512], ["Ga", 0.6667, 0.8333, 0.3512], ["Ga", 0.5, 0.0, 0.3512], ["Ga", 0.6667, 0.3333, 0.3512], ["Ga", 0.8333, 0.6667, 0.3512], ["Ga", 0.8333, 0.1667, 0.3512], ["N", 0.1667, 0.6667, 0.3384], ["N", 0.3333, 1.0, 0.3384], ["N", 0.1667, 0.1667, 0.3384], ["N", 0.3333, 0.5, 0.3384], ["N", 0.5, 0.8333, 0.3384], ["N", 0.5, 0.3333, 0.3384], ["N", 0.6667, 0.6667, 0.3384], ["N", 0.8333, 1.0, 0.3384], ["N", 0.6667, 0.1667, 0.3384], ["N", 0.8333, 0.5, 0.3384], ["N", 0.0, 0.8333, 0.3384], ["N", 1.0, 0.3333, 0.3384], ["H", 0.3333, 1.0, 0.3182], ["H", 0.1667, 0.1667, 0.3182], ["H", 0.3333, 0.5, 0.3182], ["H", 0.5, 0.8333, 0.3182], ["H", 0.6667, 0.6667, 0.3182], ["H", 0.6667, 0.1667, 0.3182], ["H", 0.8333, 0.5, 0.3182], ["H", 0.0, 0.8333, 0.3182], ["H", 1.0, 0.3333, 0.3182], ["Ga", 0.9962, 0.4947, 0.9987], ["Ga", 0.1722, 0.8349, 0.9987], ["Ga", 0.9936, 0.9907, 0.9983], ["Ga", 0.1706, 0.3429, 0.9987], ["Ga", 0.3401, 0.6687, 0.0106], ["Ga", 0.3308, 0.1696, 0.9974], ["Ga", 0.5015, 0.5217, 0.9996], ["Ga", 0.6509, 0.8082, 0.0001], ["Ga", 0.5031, 0.9965, 0.9987], ["Ga", 0.6613, 0.3345, 0.9977], ["Ga", 0.8357, 0.6618, 0.0009], ["Ga", 0.8332, 0.1631, 0.9967], ["N", 0.1668, 0.6639, 0.0126], ["N", 0.3384, 0.0045, 0.0113], ["N", 0.1611, 0.1648, 0.0108], ["N", 0.3338, 0.4994, 0.0159], ["N", 0.5041, 0.8379, 0.0153], ["N", 0.4961, 0.3411, 0.0102], ["N", 0.6748, 0.6633, 0.0157], ["N", 0.8234, 0.9895, 0.0102], ["N", 0.6672, 0.1678, 0.0106], ["N", 0.8321, 0.4933, 0.0127], ["N", 0.0044, 0.8316, 0.0123], ["N", 0.9968, 0.3289, 0.0119], ["Ga", 0.1632, 0.6661, 0.0521], ["Ga", 0.3344, 0.0014, 0.0505], ["Ga", 0.1659, 0.1662, 0.0502], ["Ga", 0.3333, 0.4966, 0.0537], ["Ga", 0.5037, 0.8374, 0.0534], ["Ga", 0.4995, 0.3346, 0.05], ["Ga", 0.6679, 0.6662, 0.0528], ["Ga", 0.8321, 0.999, 0.0501], ["Ga", 0.6677, 0.1677, 0.0502], ["Ga", 0.8325, 0.4986, 0.0512], ["Ga", 0.0002, 0.8335, 0.0511], ["Ga", 0.9991, 0.3322, 0.0506], ["N", 0.0, 0.5, 0.0643], ["N", 0.1667, 0.8333, 0.0643], ["N", 0.0, 0.0, 0.0643], ["N", 0.1667, 0.3333, 0.0643], ["N", 0.3333, 0.6667, 0.0643], ["N", 0.3333, 0.1667, 0.0643], ["N", 0.5, 0.5, 0.0643], ["N", 0.6667, 0.8333, 0.0643], ["N", 0.5, 0.0, 0.0643], ["N", 0.6667, 0.3333, 0.0643], ["N", 0.8333, 0.6667, 0.0643], ["N", 0.8333, 0.1667, 0.0643], ["Ga", 0.0, 0.5, 0.1032], ["Ga", 0.1667, 0.8333, 0.1032], ["Ga", 0.0, 0.0, 0.1032], ["Ga", 0.1667, 0.3333, 0.1032], ["Ga", 0.3333, 0.6667, 0.1032], ["Ga", 0.3333, 0.1667, 0.1032], ["Ga", 0.5, 0.5, 0.1032], ["Ga", 0.6667, 0.8333, 0.1032], ["Ga", 0.5, 0.0, 0.1032], ["Ga", 0.6667, 0.3333, 0.1032], ["Ga", 0.8333, 0.6667, 0.1032], ["Ga", 0.8333, 0.1667, 0.1032], ["N", 0.1667, 0.6667, 0.116], ["N", 0.3333, 1.0, 0.116], ["N", 0.1667, 0.1667, 0.116], ["N", 0.3333, 0.5, 0.116], ["N", 0.5, 0.8333, 0.116], ["N", 0.5, 0.3333, 0.116], ["N", 0.6667, 0.6667, 0.116], ["N", 0.8333, 1.0, 0.116], ["N", 0.6667, 0.1667, 0.116], ["N", 0.8333, 0.5, 0.116], ["N", 0.0, 0.8333, 0.116], ["N", 1.0, 0.3333, 0.116], ["Ga", 0.1667, 0.6667, 0.1548], ["Ga", 0.3333, 1.0, 0.1548], ["Ga", 0.1667, 0.1667, 0.1548], ["Ga", 0.3333, 0.5, 0.1548], ["Ga", 0.5, 0.8333, 0.1548], ["Ga", 0.5, 0.3333, 0.1548], ["Ga", 0.6667, 0.6667, 0.1548], ["Ga", 0.8333, 1.0, 0.1548], ["Ga", 0.6667, 0.1667, 0.1548], ["Ga", 0.8333, 0.5, 0.1548], ["Ga", 0.0, 0.8333, 0.1548], ["Ga", 1.0, 0.3333, 0.1548], ["N", 0.0, 0.5, 0.1676], ["N", 0.1667, 0.8333, 0.1676], ["N", 0.0, 0.0, 0.1676], ["N", 0.1667, 0.3333, 0.1676], ["N", 0.3333, 0.6667, 0.1676], ["N", 0.3333, 0.1667, 0.1676], ["N", 0.5, 0.5, 0.1676], ["N", 0.6667, 0.8333, 0.1676], ["N", 0.5, 0.0, 0.1676], ["N", 0.6667, 0.3333, 0.1676], ["N", 0.8333, 0.6667, 0.1676], ["N", 0.8333, 0.1667, 0.1676], ["Ga", 0.0, 0.5, 0.2065], ["Ga", 0.1667, 0.8333, 0.2065], ["Ga", 0.0, 0.0, 0.2065], ["Ga", 0.1667, 0.3333, 0.2065], ["Ga", 0.3333, 0.6667, 0.2065], ["Ga", 0.3333, 0.1667, 0.2065], ["Ga", 0.5, 0.5, 0.2065], ["Ga", 0.6667, 0.8333, 0.2065], ["Ga", 0.5, 0.0, 0.2065], ["Ga", 0.6667, 0.3333, 0.2065], ["Ga", 0.8333, 0.6667, 0.2065], ["Ga", 0.8333, 0.1667, 0.2065], ["N", 0.1667, 0.6667, 0.2192], ["N", 0.3333, 1.0, 0.2192], ["N", 0.1667, 0.1667, 0.2192], ["N", 0.3333, 0.5, 0.2192], ["N", 0.5, 0.8333, 0.2192], ["N", 0.5, 0.3333, 0.2192], ["N", 0.6667, 0.6667, 0.2192], ["N", 0.8333, 1.0, 0.2192], ["N", 0.6667, 0.1667, 0.2192], ["N", 0.8333, 0.5, 0.2192], ["N", 0.0, 0.8333, 0.2192], ["N", 1.0, 0.3333, 0.2192], ["H", 0.3333, 1.0, 0.2395], ["H", 0.1667, 0.1667, 0.2395], ["H", 0.3333, 0.5, 0.2395], ["H", 0.5, 0.8333, 0.2395], ["H", 0.6667, 0.6667, 0.2395], ["H", 0.6667, 0.1667, 0.2395], ["H", 0.8333, 0.5, 0.2395], ["H", 0.0, 0.8333, 0.2395], ["H", 1.0, 0.3333, 0.2395], ["Pr", 0.1355, 0.1938, 0.9426], ["La", 0.3274, 0.7922, 0.8808], ["O", 0.8739, 0.9538, 0.7747], ["La", 0.8223, 0.3492, 0.9358], ["N", 0.8944, 0.7682, 0.7239], ["O", 0.9835, 0.972, 0.9613], ["O", 0.7606, 0.7713, 0.9203], ["La", 0.0948, 0.7869, 0.6925], ["N", 0.4406, 0.3011, 0.7966], ["O", 0.9762, 0.3599, 0.7789], ["Pr", 0.7229, 0.0741, 0.7025], ["N", 0.9503, 0.6653, 0.8072], ["O", 0.9317, 0.4419, 0.6352], ["N", 0.5407, 0.6757, 0.9704], ["N", 0.2027, 0.9516, 0.7711], ["O", 0.8196, 0.8721, 0.5859], ["O", 0.3212, 0.2848, 0.6606], ["Pr", 0.0593, 0.7056, 0.7651], ["N", 0.693, 0.593, 0.8437], ["Pr", 0.8434, 0.8061, 0.8162], ["La", 0.7564, 0.7438, 0.6791], ["La", 0.7592, 0.4927, 0.7206], ["O", 0.1551, 0.4015, 0.6678], ["N", 0.8028, 0.3762, 0.8482], ["O", 0.2292, 0.6756, 0.7876], ["Pr", 0.4187, 0.1716, 0.6879], ["N", 0.065, 0.9617, 0.8334], ["Pr", 0.9567, 0.4104, 0.6784], ["Pr", 0.6186, 0.368, 0.8796], ["O", 0.8091, 0.5208, 0.9065], ["La", 0.7186, 0.2547, 0.6218], ["La", 0.69, 0.9219, 0.9404], ["O", 0.1672, 0.7984, 0.6487], ["Pr", 0.0759, 0.1426, 0.6726], ["O", 0.5093, 0.9569, 0.9626], ["Pr", 0.2515, 0.6218, 0.9524], ["La", 0.0865, 0.3855, 0.7403], ["N", 0.1798, 0.0367, 0.6974], ["O", 0.6483, 0.336, 0.9607], ["O", 0.5062, 0.1885, 0.644], ["O", 0.8997, 0.9326, 0.6521], ["N", 0.2129, 0.3988, 0.9633], ["Pr", 0.4629, 0.3779, 0.6218], ["Pr", 0.3379, 0.9766, 0.62], ["O", 0.6678, 0.2258, 0.7812], ["O", 0.5157, 0.6209, 0.7883], ["Pr", 0.0983, 0.389, 0.6153], ["O", 0.8135, 0.3132, 0.716], ["N", 0.1977, 0.3261, 0.837], ["Pr", 0.8006, 0.1214, 0.7867], ["Pr", 0.9255, 0.6088, 0.8612], ["O", 0.1088, 0.6167, 0.7216], ["Pr", 0.6752, 0.0833, 0.8615], ["N", 0.1589, 0.6647, 0.8499], ["O", 0.4779, 0.0184, 0.7146], ["N", 0.7946, 0.1573, 0.6591], ["Pr", 0.619, 0.5449, 0.9401], ["Pr", 0.0553, 0.4339, 0.8234], ["Pr", 0.0623, 0.0194, 0.7388], ["O", 0.2236, 0.8951, 0.9085], ["La", 0.4634, 0.0798, 0.7626], ["O", 0.3601, 0.1644, 0.5959], ["Pr", 0.2759, 0.439, 0.8845], ["O", 0.187, 0.2543, 0.7592], ["O", 0.692, 0.5355, 0.7598], ["O", 0.8302, 0.6468, 0.9649], ["O", 0.5943, 0.9074, 0.8987], ["Pr", 0.1992, 0.1596, 0.8005], ["Pr", 0.0098, 0.1098, 0.8576], ["Pr", 0.4378, 0.4253, 0.7574], ["O", 0.7652, 0.9232, 0.8502], ["O", 0.0937, 0.2191, 0.8989], ["O", 0.5627, 0.5812, 0.6543], ["Pr", 0.7061, 0.7654, 0.7517], ["N", 0.3146, 0.4162, 0.5905], ["N", 0.5471, 0.9135, 0.769], ["O", 0.5081, 0.3862, 0.7118], ["O", 0.5406, 0.0008, 0.5987], ["O", 0.1869, 0.8213, 0.9628], ["O", 0.4669, 0.9527, 0.8401], ["O", 0.3298, 0.5274, 0.73], ["Pr", 0.7728, 0.9826, 0.6221], ["O", 0.8766, 0.5945, 0.6766], ["N", 0.4895, 0.4672, 0.8981], ["O", 0.8824, 0.1796, 0.8285], ["La", 0.1924, 0.8524, 0.8206], ["O", 0.0671, 0.5443, 0.5915], ["Pr", 0.4127, 0.7781, 0.732], ["Pr", 0.4073, 0.0501, 0.9355], ["La", 0.4367, 0.7697, 0.8088], ["O", 0.3179, 0.1605, 0.9603], ["O", 0.8374, 0.1573, 0.9592], ["La", 0.6416, 0.7253, 0.8783], ["Pr", 0.3871, 0.4912, 0.6852], ["O", 0.6065, 0.1826, 0.9033], ["O", 0.9725, 0.1562, 0.7134], ["O", 0.0072, 0.5062, 0.9619], ["O", 0.4299, 0.6478, 0.8536], ["O", 0.2615, 0.6072, 0.9094], ["N", 0.8899, 0.1913, 0.5982], ["La", 0.7253, 0.4278, 0.8043], ["Pr", 0.4581, 0.4806, 0.8269], ["N", 0.6132, 0.7974, 0.7094], ["Pr", 0.9977, 0.7954, 0.9368], ["Pr", 0.978, 0.6566, 0.6199], ["N", 0.7185, 0.4821, 0.5922], ["O", 0.1469, 0.8369, 0.5934]]}, "definitions": "The barrier for holes is the channel's valence edge less the insulator's, and that for electrons is the insulator's conduction edge less the channel's. By our own rule, the glass's valence edge passes over one filled level for every 20 anions, which in oxides usually puts it 0.2 to 0.7 eV under the highest, and with nitrogen can put it further. Its conduction edge passes over up to as many empty levels that are spread over fewer than ten atoms.", "run_times": ["r²SCAN and HSE06 on the channel's crystal in our DFT code (4 atoms): 11 s on 16 vCPUs (Intel Xeon).", "melt, quench and vibrations of the glass with PET-MAD, 6 runs (92 atoms): 854 to 1,510 s each on 4 vCPUs (AMD EPYC, Intel Xeon).", "r²SCAN relaxation of the glass in our DFT code, 6 runs (92 atoms): 516 to 866 s each on 16 vCPUs (AMD EPYC, Intel Xeon).", "levels of the glass in our DFT code, once with HSE06 and twice with dielectric-dependent PBE0, 6 runs (92 atoms): 494 to 630 s each on 16 vCPUs (Intel Xeon).", "melt and quench of the insulator on the channel with PET-MAD, 10 runs (275 atoms): 688 to 1,567 s each on 16 vCPUs (AMD EPYC, Intel Xeon).", "r²SCAN relaxation of the stack in our DFT code, 10 runs (365 atoms): 787 to 1,278 s each on 16 vCPUs (AMD EPYC, Intel Xeon)."]}